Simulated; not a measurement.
{"formula": "MoN", "space_group": "P6_3/mmc", "property": "lattice thermal conductivity", "of": {"temperature_K": 300}, "method": {"name": "the phonons' Boltzmann equation with three-phonon, four-phonon and isotope scattering but none by electrons, and wave-like tunnelling between branches, on forces from r²SCAN", "program": "The DFT code, phono3py 4.13 and FourPhonon 1.3, with our own scripts for the force constants", "known_error": "In our test on six metals, against the lattice's part in published calculations that have the electrons' scattering, three came within 15% and three were about 2 to 4 times too high, and four carbides and nitrides that we checked for their high values were 4 to 9 times too high."}, "notes": ["The conductivity is a mean over directions, for the perfect lattice as it is at 0 K, whether or not that survives to this temperature.", "The force constants were fitted to the forces in 78 randomly displaced supercells, without the long-range forces of Born charges, which need a gap.", "In r²SCAN the crystal has no gap, or one of under 0.1 eV. Heat that electrons carry, which is most of a good metal's, is left out, and so is their scattering of phonons. In our test, InAs, InSb and black phosphorus, whose calculated gaps are under 0.1 eV, came within 13% of their measured conductivities. Cu, TiC and θ-TaN came within 15% of the lattice's part in published calculations that have that scattering, but W was 4 times as high. Al was about 2 to 3.5 times as high as published even without it.", "The strongest bonds set the cubic forces' share, which says little of a loosely held atom.", "The carriers' medians are weighted by the heat that each mode carries, and that of the free path needn't be the product of the other two. These medians follow whichever modes still carry the heat, so more scattering can raise them.", "Branches are counted from the lowest at each wavevector.", "The phonons' mesh has 1,445 wavevectors, and a listed mode's share of the heat is that of all its equivalent wavevectors together. The modes nearest Γ also stand for the longer waves that the mesh misses, so their shares, and those of the lowest frequencies, depend on the mesh.", "Tunnelling between branches is in the conductivity, and is left out of the shares of the heat and of the medians. Tunnelling isn't calculated again for any figure in grains, with one isotope or without four-phonon scattering.", "The grains' walls are taken to scatter every phonon.", "The heat capacity and the diffusivity too are the vibrations' alone.", "The supercells' electrons are smeared by 0.2 eV, which weakens any anomaly that comes from the Fermi surface.", "Wavevectors q are in the reciprocal axes of the conventional cell."], "caution": "The crystal's structure or ground state is in some doubt; see the notes after the results.", "values": {"conductivity_W_per_m_K": 25, "conductivity_by_axis_W_per_m_K": {"a": 27, "b": 27, "c": 20}, "isotopically_pure_conductivity_W_per_m_K": 31, "conductivity_in_100_nm_grains_W_per_m_K": 17, "lattice_thermal_diffusivity_mm2_per_s": 7.8, "isochoric_heat_capacity_MJ_per_m3_K": 3.16, "heat_carriers": {"median_free_path_nm": 31, "median_speed_km_per_s": 3.5, "median_lifetime_ps": 8.9, "percent_of_heat_capacity_that_carries_half_the_heat": 3.3}, "frequency_below_which_heat_is_carried_cm-1": {"50%": 148, "90%": 241}, "percent_of_heat_by_frequency_cm-1": {"0 to 50": 5, "50 to 100": 19, "100 to 150": 26, "150 to 200": 27, "200 to 250": 14, "250 to 300": 4, "over 300": 5}, "percent_of_heat_by_branch": {"1": 14, "2": 15, "3": 18, "4": 10, "5": 11, "6": 5, "7 to 24": 28}, "modes_that_carry_the_most_heat": [{"branch": 3, "at": "q = (1/17, 0, 0)", "equivalent_wavevectors": 6, "frequency_cm-1": 66, "speed_km_per_s": 8.1, "lifetime_ps": 51, "percent_of_heat": 5.8}, {"branch": 3, "at": "q = (1/17, 0, 1/5)", "equivalent_wavevectors": 12, "frequency_cm-1": 84, "speed_km_per_s": 8.0, "lifetime_ps": 14, "percent_of_heat": 2.5}, {"branch": 2, "at": "q = (1/17, 0, 1/5)", "equivalent_wavevectors": 12, "frequency_cm-1": 48, "speed_km_per_s": 4.9, "lifetime_ps": 34, "percent_of_heat": 2.3}, {"branch": 3, "at": "q = (0, 0, 1/5)", "equivalent_wavevectors": 2, "frequency_cm-1": 53, "speed_km_per_s": 9.0, "lifetime_ps": 42, "percent_of_heat": 1.4}, {"branch": 3, "at": "q = (1/17, 1/17, 0)", "equivalent_wavevectors": 6, "frequency_cm-1": 110, "speed_km_per_s": 7.4, "lifetime_ps": 21, "percent_of_heat": 1.3}, {"branch": 5, "at": "q = (1/17, 0, 2/5)", "equivalent_wavevectors": 12, "frequency_cm-1": 120, "speed_km_per_s": 7.4, "lifetime_ps": 11, "percent_of_heat": 1.2}, {"branch": 5, "at": "q = (2/17, 1/17, 1/5)", "equivalent_wavevectors": 24, "frequency_cm-1": 163, "speed_km_per_s": 5.3, "lifetime_ps": 11, "percent_of_heat": 1.2}, {"branch": 4, "at": "q = (1/17, 1/17, 1/5)", "equivalent_wavevectors": 12, "frequency_cm-1": 120, "speed_km_per_s": 6.8, "lifetime_ps": 11, "percent_of_heat": 1.2}], "heat_capacity_weighted_anharmonic_linewidth_percent_of_frequency": 0.75, "cubic_forces_at_classical_thermal_displacements_percent_of_harmonic": 14, "four_phonon_percent_of_heat_carrying_phonons_scattering": 11, "tunnelling_percent_of_conductivity": 1}, "measured": ["Measured on MoN (phase not stated): thermal conductivity 16 W/(m K) (ceramic, 298 K, pressed and sintered)."], "structure": {"cell": {"a": 2.846, "c": 11.391}, "sites": [["Mo", "2a", 0, 0, 0], ["Mo", "2b", 0, 0, 0.25], ["N", "4f", "1/3", "2/3", 0.1301]], "relaxed_in": "r²SCAN", "starting_structure": "a calculated one from the Materials Project"}, "ground_state": {"method": "r²SCAN", "program": "dft", "energy_above_hull_meV_per_atom": 47, "magnetic_order": "none"}, "notes_on_the_results": {"notes": ["The conductivity would be 15% higher without four-phonon scattering, and 2% lower in the relaxation-time approximation.", "Our own correction for the longest sound waves, which phono3py's mesh samples poorly, gives 7% of the conductivity.", "A separate calculation of its harmonic spectrum, by frozen waves, found no imaginary mode at its own wavevectors.", "The remaining notes are on the crystal's structure and ground state.", "Another structure of this formula, a measured one (COD 1532798) in space group P6_3mc, lies 14 meV per atom below the crystal."]}, "run_times": {"this_property": ["Drawing of randomly displaced supercells: 1 s on 4 vCPUs (AMD EPYC).", "r²SCAN single point, 82 runs: from 9 s (24 atoms, 75 k-points) to 95 s (40 atoms, 108 k-points) on 16 vCPUs, summing to 50 min.", "phono3py and FourPhonon, phonon Boltzmann transport with three-phonon scattering and randomly sampled four-phonon processes, after a fit of force constants to given forces (8 atoms, 1,445 three-phonon q-points): 5.0 min on 16 vCPUs (Intel Xeon).", "Together these used 15 vCPU-hours."]}}